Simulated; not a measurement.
{"formula": "Ti2(PO4)3", "space_group": "R-3c", "property": "surface energy and work function", "of": {"face": "(1 1 -2 0)", "termination": "4 O, with P at 0.85 Å and 2 P at 1.52 Å beneath it as cut"}, "method": {"name": "r²SCAN on a slab", "program": "dft", "known_error": "In our r²SCAN tests on four faces of Fe and Ni, work functions were 0.25 to 1.0 eV too low, and Fe's mean surface energy matched measurement; other magnets' are untested."}, "notes": ["The slab was started in the crystal's magnetic order, and no other was tried at the face.", "The surface stress is rough: in our test on one face of a metal, it went from 0.8 to 1.9 N/m with the mesh and the thickness.", "The cut isn't flat, but goes round some atoms.", "The cut breaks 7.4 Ti–O (1.91 to 1.95 Å) bonds per nm², for the two new faces together.", "The slab is bare and stoichiometric. A learned potential (PET-OMat) chose its cut and starting positions, from which r²SCAN relaxed it. A reconstruction may have been missed, and no other thickness was tried.", "The remaining notes are on the crystal's structure and ground state.", "r²SCAN can give a metal moments that are too large, or that the real one lacks, and can choose the wrong order."], "caution": "Some of these results are doubtful; see the notes after them.", "values": {"surface_energy_J_per_m2": 0.58, "work_function_eV": null, "tensile_surface_stress_averaged_over_directions_N_per_m": 1.2, "outer_atoms_move_out_from_slab_middle_A": {"O": 0.01}}, "structure": {"cell": {"a": 8.575, "c": 21.917}, "sites": [["Ti", "12c", 0, 0, 0.1409], ["P", "18e", 0.2816, 0, 0.25], ["O", "36f", 0.0312, 0.1964, 0.1937], ["O", "36f", 0.0314, 0.1989, 0.9076]], "relaxed_in": "r²SCAN", "starting_structure": "a calculated one from the Materials Project", "slab": {"atoms": 102, "thickness_A": 12.9, "surface_cell": {"a": 8.82, "b": 12.3, "gamma": 87.7}}}, "ground_state": {"method": "r²SCAN", "program": "dft", "energy_above_hull_meV_per_atom": 55, "magnetic_order": "ferromagnetic", "kind_of_order_is_decided_in_this_method": false}, "notes_on_the_results": {"notes": ["The crystal has next to no gap, but the slab has one of 0.39 eV, and its Fermi level is taken at the middle of that. So its levels are unreliable, and aren't given as values.", "The remaining notes are on the crystal's structure and ground state.", "The magnetic order is undecided, since the lowest states are too close to rank with confidence.", "The ground state's Fermi level lies about 0.2 eV below a gap of about 3.1 eV, with 2 holes between them for every 34 atoms. The crystal's carriers and moments are those of holes in its anions' p bands. A functional without exact exchange spreads such holes too far, and so can a hybrid on the same symmetric structure. A real crystal would probably trap them, on single anions or in bonds between two, and not be a magnetic metal."]}, "run_times": {"this_property": ["The learned potential PET-OMat, first guess at the structure, which DFT may not use (34 atoms): 10 s on 4 vCPUs (AMD EPYC).", "The learned potential PET-OMat, screening and relaxations of candidate slabs, 5 runs: from 11 s (at most 96 atoms) to 21 min (at most 200 atoms, 10 faces) on 16 vCPUs (Intel Xeon), summing to 32 min.", "r²SCAN relaxation in a fixed cell, 3 runs (spin-polarised, cell with vacuum): from 3.7 min (68 atoms, 25 k-points, 9 steps) to 9.6 min (68 atoms, 25 k-points, 10 steps) on 16 vCPUs (Intel Xeon), summing to 19 min.", "r²SCAN single point, 6 runs (spin-polarised): from 3.6 min (68 atoms, 49 k-points, cell with vacuum) to 11 min (34 atoms, 560 k-points) on 16 vCPUs (Intel Xeon), summing to 44 min.", "r²SCAN single point with band energies, 3 runs (spin-polarised, cell with vacuum): from 89 s (68 atoms, 49 k-points, bands at 16 k-points) to 8.2 min (102 atoms, 35 k-points, bands at 17 k-points) on 16 vCPUs, summing to 12 min.", "Together these used 28 vCPU-hours.", "These runs were for 3 cuts of its faces together."]}}